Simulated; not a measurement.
{"formula": "NaVSi2O6", "space_group": "C2/c", "property": "refractive index and optical absorption", "method": {"name": "r²SCAN+U by independent particles, moved to HSE06's gap, without excitons, local fields, phonons or spin–orbit coupling", "program": "dft", "known_error": "We have no test on magnets, and in our tests on 54 other crystals with direct gaps over 1.2 eV, it missed the refractive index measured below the gap by 3% on average."}, "notes": ["In a magnet one shift for all transitions is crude, and those within an ion's own shell, which colour many such crystals, are missing.", "The onsets share the error of HSE06's gap. In our tests on seven magnetic oxides of Ti or V, HSE06's gap was 0.9 to 2.2 eV wider than the measured one.", "Coordinates of k are in the reciprocal axes of the conventional cell.", "The remaining notes are on the crystal's structure and ground state.", "In our tests on oxides, the gap in r²SCAN with a U missed measured ones by 0.5 eV on average, and was about as often too wide as too narrow.", "r²SCAN+U can choose the wrong magnetic order, or give one to a crystal that really has none."], "caution": "Some of these results are doubtful; see the notes after them.", "structure": {"cell": {"a": 9.657, "b": 8.72, "c": 5.303, "beta": 106.69}, "sites": [["Na", "4e", 0, 0.199, 0.25], ["V", "4e", 0, 0.5935, 0.25], ["Si", "8f", 0.2078, 0.091, 0.7581], ["O", "8f", 0.1165, 0.4189, 0.1479], ["O", "8f", 0.1372, 0.2573, 0.6904], ["O", "8f", 0.1475, 0.01, 0.9852]], "relaxed_in": "r²SCAN+U (U = 1 eV on V)", "starting_structure": "a measured one from the Crystallography Open Database"}, "values": {"refractive_index_at_long_wavelengths": 1.72, "electronic_permittivity": 2.95, "refractive_index_at_589_nm": 1.74, "refractive_index_at_589_nm_by_polarisation": {"nearly perpendicular to the ab plane": 1.7, "along b": 1.76, "at 7° from a": 1.76}, "birefringence_at_long_wavelengths": 0.06, "birefringence_at_589_nm": 0.068, "abbe_number": 49, "onset_of_direct_absorption_at_1_per_μm_eV": 3.5, "onset_above_band_gap_eV": 0.14, "onset_of_direct_absorption_at_10_per_μm_eV": 5.57, "direct_absorption_at_589_nm_per_μm": 0, "efficiency_of_an_ideal_solar_cell_0.5_μm_thick_by_direct_absorption_percent": 0.4}, "ground_state": {"method": "r²SCAN+U", "program": "dft", "energy_above_hull_meV_per_atom": 0, "magnetic_order": "antiferromagnetic"}, "notes_on_the_results": {"notes": ["Every transition is moved up by 1.60 eV, which makes the least direct gap 3.37 eV, as in HSE06. That is also its band gap, to within 0.02 eV.", "The transition across r²SCAN+U's least direct gap, at the zone-boundary point k = (1, 0, 0), is forbidden or nearly so: its Kane energy 2|p|²/m is under 0.01 eV. No transition at that point up to 3.0 eV higher has a mean Kane energy of 1 eV.", "Some polarisation reaches 1 per μm at 3.47 eV, but from 3.58 to 4.62 eV none does, and only at 4.67 eV do they all. The first polarisation lies along b and the last at 48° from a, 90° apart. In between, the strongest absorption falls back to 0.00 per μm, at 3.80 eV.", "Up to 10 eV, the mean ε₂, smoothed, has peaks of 0.84 at 5.7 eV and 1.2 at 7.5 eV.", "A weaker band lies below the main absorption, and the onset at 1 per μm may be either's."]}, "run_times": {"this_property": ["HSE06 single point with band energies (20 atoms, 36 k-points, bands at 5 k-points, spin-polarised): 90 s on 16 vCPUs (AMD EPYC).", "r²SCAN+U single point with independent-particle optics, 2 runs (20 atoms, 175 k-points, spin-polarised): 57 s (1 k-point for the optics, 37 empty bands) and 11 min (61 empty bands) on 16 vCPUs (AMD EPYC).", "Together these used 3.7 vCPU-hours."]}}